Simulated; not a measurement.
{"formula": "TaIrTe4", "space_group": "Cm", "property": "relaxed structure and formation energy", "method": {"name": "r²SCAN+rVV10", "program": "our DFT code", "known_error": "On layered crystals in our tests, it missed measured formation enthalpies by 0.08 eV per atom and volumes by 1.9% on average. Its competing phases and elements may have used any of our builds. Put on one zero, their energies agreed within 0.13 meV per atom in nine of ten, but about one magnetic run in fifty ended in another state."}, "notes": ["The values with spin–orbit coupling rest on a further run, with no atom moved. All the others leave it out. In our tests on six compounds, our DFT code and VASP differed by 0.01 eV per atom on average in the coupling's effect on the formation energy.", "The hull is built from a list of measured and predicted phases of these elements, in the same method. Most of those were relaxed by a learned potential and then loosely by DFT, which in a few left the potential's cell as it was.", "In our tests the cohesive energies of 22 transition metals missed by 0.4 eV per atom on average, and a compound carries its elements' errors in proportion.", "The states at the Fermi level are averaged over about 0.1 eV.", "A label such as Te1 counts that element's sites, in the structure's order.", "The formation energy is relative to fcc Ir, bcc Ta and trigonal Te."], "structure": {"cell": {"a": 13.897, "b": 3.819, "c": 6.25, "beta": 103.97}, "sites": [["Ir", "2a", 0, 0, 0], ["Ta", "2a", 0.489, 0, 0.6137], ["Te", "2a", 0.0995, 0, 0.4322], ["Te", "2a", 0.3974, 0, 0.1462], ["Te", "2a", 0.6358, 0, 0.971], ["Te", "2a", 0.8486, 0, 0.6346]], "relaxed_in": "r²SCAN+rVV10", "before_relaxation": {"source": "a calculated one from the Alexandria database", "space_group": "Cm", "cell": {"a": 14.321, "b": 3.85, "c": 6.293, "beta": 103.41}, "sites": [["Ir", "2a", 0, 0, 0], ["Ta", "2a", 0.4888, 0, 0.6159], ["Te", "2a", 0.0965, 0, 0.4318], ["Te", "2a", 0.4006, 0, 0.15], ["Te", "2a", 0.6323, 0, 0.9693], ["Te", "2a", 0.8515, 0, 0.6386]]}}, "values": {"formation_energy_eV_per_atom": -0.411, "energy_above_hull_meV_per_atom": 9, "cohesive_energy_eV_per_atom": 4.74, "band_gap_eV": 0.0, "states_at_fermi_level_per_eV_per_atom": 0.07, "unenhanced_sommerfeld_coefficient_mJ_per_K2_per_mol_of_atoms": 0.17, "density_g_per_cm3": 9.12, "volume_Å3_per_atom": 26.82, "magnetic_order": "none", "formation_energy_with_spin_orbit_eV_per_atom": -0.398, "band_gap_with_spin_orbit_eV": 0.0, "states_at_fermi_level_with_spin_orbit_per_eV_per_atom": 0.09, "dimensions_of_bonding": 2, "is_polar": true, "nearest_neighbours_Å": {"Ta–Te": 2.64, "Ir–Te": 2.67}, "neighbours": {"Ir": "6 Te (2 at 2.67, 1 at 2.71 and 3 at 2.72 Å) and 2 Ta at 3.05 Å [IrTe₆ octahedron, angles 81 to 111°]", "Ta": "6 Te at 2.64 to 2.89 Å and 2 Ir at 3.05 Å [TaTe₆ octahedron, angles 75 to 112°; 1 more Te at 3.84 Å]", "Te1": "1 Ir at 2.72 Å and 2 Ta at 2.85 Å", "Te2": "2 Ir at 2.67 Å and 1 Ta at 2.89 Å", "Te3": "1 Ta at 2.64 Å and 2 Ir at 2.72 Å", "Te4": "1 Ir at 2.71 Å and 2 Ta at 2.76 Å"}, "shortest_distances_of_other_pairs_Å": {"Ir–Ir": 3.82, "Ta–Ta": 3.82}, "lowest_mixture_of_other_formulas": [{"formula": "IrTe2", "space_group": "C2/m", "share_of_atoms": 0.5, "formation_energy_eV_per_atom": -0.341, "structure_is_from": "the Materials Project"}, {"formula": "TaTe2", "space_group": "C2/m", "share_of_atoms": 0.5, "formation_energy_eV_per_atom": -0.428, "structure_is_from": "the Materials Project"}], "energy_above_that_mixture_meV_per_atom": -27}, "notes_on_the_results": {"notes": ["DFT reaches this structure both by itself and after a learned potential has taken the relaxation's first steps. No distortion of lower symmetry was looked for, except any that an order of spins or orbitals brings, so the crystal may be unstable against one.", "Through its 6 Te, Ir shares edges with 2 Ir and 4 Ta. Through its 6 Te, Ta shares edges with 4 Ir and 2 Ta.", "The strongest bonds, judged by their lengths, form layers, and the shortest contact between those is Te–Te at 3.89 Å.", "The crystal lies 9 meV per atom above another structure of this formula, one from the Materials Project in space group Pmn2_1. That structure has a formation energy of −0.420 eV per atom and 26.7 Å³ per atom, and is listed with 24 atoms in its primitive cell. On its own mesh of k-points, that structure's gap is zero in r²SCAN+rVV10. The Materials Project or the COD lists a sample in that space group.", "No lower state came from starting with parallel spins.", "It has no gap, as the valence and conduction bands overlap, by at least 0.23 eV.", "With spin–orbit coupling it has no gap, as the valence and conduction bands overlap by at least 0.35 eV. Without it there is none, as they overlap by at least 0.23 eV. The two overlaps come from different k-points, so a change in them needn't all be the coupling's."]}, "run_times": {"relaxation_and_ground_state": ["The learned potential PET-MAD, first guess at the structure, which DFT may not use (6 atoms): 15 s on 4 vCPUs (AMD EPYC).", "Our DFT code, r²SCAN+rVV10 single point, 3 runs (6 atoms): from 13 s (225 k-points, light settings) to 15 s (72 k-points, spin-polarised) on 4 vCPUs (AMD EPYC), summing to 42 s.", "Our DFT code, r²SCAN+rVV10 single point, 2 runs (6 atoms, 225 k-points, spin-polarised, light settings): 9 to 11 s each on 16 vCPUs.", "Our DFT code, r²SCAN+rVV10 relaxation, 4 runs (6 atoms): from 8 s (120 k-points, 4 steps) to 41 s (600 k-points, 6 steps) on 16 vCPUs (AMD EPYC), summing to 82 s.", "Our DFT code, r²SCAN+rVV10 relaxation (6 atoms, 72 k-points, 7 steps): 20 s on 4 vCPUs (AMD EPYC).", "Our DFT code, r²SCAN+rVV10 single point with band energies, 2 runs (6 atoms, 336 k-points): 12 s (bands at 372 k-points) and 37 s (bands at 1,335 k-points) on 16 vCPUs (AMD EPYC).", "Our DFT code, r²SCAN+rVV10 single point with band energies (6 atoms, 336 k-points, bands at 13 k-points): 20 s on 4 vCPUs (AMD EPYC).", "Our DFT code, r²SCAN+rVV10 single point with density of states (6 atoms, 135 k-points, 1,080-point k-mesh for the density of states): 10 s on 16 vCPUs (AMD EPYC).", "Our DFT code, r²SCAN+rVV10+SOC single point with density of states (6 atoms, 135 k-points, 1,080-point k-mesh for the density of states): 42 s on 16 vCPUs (AMD EPYC).", "Our DFT code, r²SCAN+rVV10+SOC single point with band energies (6 atoms, 135 k-points, bands at 12 k-points): 16 s on 16 vCPUs (AMD EPYC).", "Together these used 65 vCPU-minutes."]}}